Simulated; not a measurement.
{"formula": "CuMnFe4O8", "space_group": "F-43m", "property": "electric field gradients and quadrupole couplings", "method": {"name": "r²SCAN+U (U = 1.7 eV on Mn and 2.5 eV on Fe)", "program": "dft", "known_error": "In our tests on 74 crystals, none a known magnet or with a U, 83 quadrupole couplings lay typically 10% from the measured ones, but small ones can be far off, and in four salts with nearly degenerate d orbitals Fe's Mössbauer splittings were mostly 1.6 to 3 times too large."}, "notes": ["The gradients are for atoms at rest. Vzz is the tensor's principal value of largest size. A coupling is the size of eQVzz/h, for the isotope's tabulated quadrupole moment Q (Stone, IAEA, INDC(NDS)-0833, 2021). A site's number counts its element's sites in the structure's order.", "The remaining notes are on the crystal's structure and ground state.", "r²SCAN binds monovalent Cu in oxides too weakly against divalent Cu and the metal, by about 0.1 eV for each Cu atom in our test against measurement. So it makes Cu₂O unstable against CuO and Cu, though the real one is stable.", "r²SCAN+U can choose the wrong magnetic order, or give one to a crystal that really has none."], "caution": "Some of these results are doubtful; see the notes after them.", "structure": {"cell": {"a": 8.482}, "sites": [["Cu", "4a", 0, 0, 0], ["Mn", "4c", 0.25, 0.25, 0.25], ["Fe", "16e", 0.6248, 0.6248, 0.6248], ["O", "16e", 0.3863, 0.3863, 0.3863], ["O", "16e", 0.8652, 0.8652, 0.8652]], "relaxed_in": "r²SCAN+U (U = 1.7 eV on Mn and 2.5 eV on Fe)", "starting_structure": "a calculated one from the Materials Project"}, "values": {"sites": {"Cu": {"Vzz_1e21_V_per_m2": 22.9, "asymmetry": 0.0, "isotope": "63Cu", "quadrupole_coupling_size_MHz": 122, "highest_NQR_line_MHz": 60.9}, "Mn": {"Vzz_1e21_V_per_m2": 0.2, "asymmetry": 0.0, "isotope": "55Mn", "quadrupole_coupling_size_MHz": 1.62, "highest_NQR_line_MHz": 0.485}, "Fe": {"Vzz_1e21_V_per_m2": -2.14, "asymmetry": 0.64}, "O1": {"Vzz_1e21_V_per_m2": 0.94, "asymmetry": 0.22, "Vzz_axis": "along ⟨111⟩ (towards a neighbouring Mn)", "isotope": "17O", "quadrupole_coupling_size_MHz": 0.583, "highest_NQR_line_MHz": 0.173}, "O2": {"Vzz_1e21_V_per_m2": 6.88, "asymmetry": 0.0, "isotope": "17O", "quadrupole_coupling_size_MHz": 4.26, "highest_NQR_line_MHz": 1.28}}}, "ground_state": {"method": "r²SCAN+U", "program": "dft", "energy_above_hull_meV_per_atom": 59, "magnetic_order": "ferrimagnetic"}, "notes_on_the_results": {"notes": ["By Löwdin's projections, O1's p orbital along the axis of Vzz holds 1.73 electrons, and the two across it 1.75 each on average; O2's p orbital along the axis of Vzz holds 1.62 electrons, and the two across it 1.78 each on average. These counts move charge from anions to cations, so they compare only between sites with like neighbours, and to about 0.03 electron. In our tests an imbalance of under 0.2 electron followed the gradient poorly.", "At Cu, Mn and Fe, a coarser mesh of k-points may change the gradient by up to a quarter, or by 0.04 × 10²¹ V/m² where it is small.", "The gradients are those of the magnetic state, whose order, uneven filling of the orbitals or slight distortion can give a site a gradient or an asymmetry that the structure's symmetry forbids. Where it makes a site's atoms differ, the largest is given. Vzz runs from +0.84 to +0.94 at O1, from +2.71 to +6.88 at O2 and from −2.14 to −2.06 at Fe. An NQR line leaves out the hyperfine field of that order, which would split it.", "The remaining notes are on the crystal's structure and ground state.", "In its magnetic order, a distortion strains the crystal by up to 0.6% and shifts atoms by up to 0.04 Å, which is averaged out in the structure that is given.", "The electrons with a U may settle in several states, and this is the lowest that a search found in this cell.", "The crystal comes out as a metal with its U, which suits insulators: a U favours moments, and an order of charges or orbitals that would open a gap can be missed.", "The search for the ground state has two passes, and its times and messages cover both. That descent is used where it ends clearly lower. The competing phases had no such descent, so a magnetic one may have a lower state too, which would raise the crystal against it.", "The filling of the orbitals can lower the symmetry, and so split sites and k-points that would be equivalent. The space group, polarity and names of k-points here are those of the structure with any slight distortion averaged out. To within 0.01 Å, the relaxed atoms themselves have the space group R3m."]}, "run_times": {"this_property": ["r²SCAN+U single point with electric field gradients, 2 runs (14 atoms, spin-polarised): 61 s (676 k-points) and 2.1 min (11×11×11 k-mesh) on 16 vCPUs (Intel Xeon).", "r²SCAN+U single point (14 atoms, 676 k-points, spin-polarised): 1.8 min on 16 vCPUs (Intel Xeon).", "Together these used 79 vCPU-minutes."]}}